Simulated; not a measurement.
{"formula": "Ba4Pt2I", "space_group": "R-3m", "property": "optical response and colour of a metal", "method": {"name": "r²SCAN+rVV10", "program": "dft", "known_error": "In our tests on 21 metals, its reflectance near 633 nm missed the measured one by 4 percentage points in the median, but by 19 to 28 in copper, TiN and AuAl₂, and in an earlier test by 38 in VN."}, "notes": ["The spectrum is that of independent particles, without local fields or spin–orbit coupling. The free electrons' damping isn't calculated, but taken as 0.1 eV. The transitions between bands are smeared by 0.1 eV, and their lifetimes, which would smooth peaks and dips, are left out.", "A reflectance is a flat surface's at normal incidence, and the colour is that of its mirror reflection in daylight. They and ε are means over polarisations. The film is free-standing and has that mean ε, and the sunlight is AM1.5G. The sphere is far smaller than the wavelength, and a value for a range is a mean over photon energy. The dip is the lowest clear local minimum from 390 to 750 nm, and its place is only rough.", "Local fields would change ε most for light polarised perpendicular to its layers.", "The lowest plasmon is taken as the first energy at which ε₁ rises through zero with an ε₂ under 2, or under 5 if that zero is sharp. The strongest peak of energy loss can lie far higher."], "values": {"unscreened_plasma_energy_of_free_electrons_eV": 2.37, "least_unscreened_plasma_energy_over_polarisations_eV": 1.19, "polarisation_of_plasmon_and_onset": "across c", "lowest_plasmon_eV": 5.09, "interband_onset_eV": null, "reflectance_percent": {"450 nm": 13, "550 nm": 13, "633 nm": 32, "650 nm": 35}, "permittivity_at_633_nm": {"ε1": -0.74, "ε2": 3.5}, "dip_in_reflectance": {"wavelength_nm": 460, "reflectance_percent": 12}, "interband_ε2": {"0.5 eV": 13, "0.75 eV": 16, "1 eV": 14, "1.25 eV": 17, "1.5 eV": 11, "2 eV": 3.2, "3 eV": 3.3, "5 eV": 3.4}, "plasmonic_quality_−ε1/ε2_at_633_nm": 0.21, "colour_CIELAB": {"L*": 48, "a*": 16, "b*": 4, "C*": 17}, "sunlight_absorbed_by_an_opaque_piece_percent": 62, "daylight_through_a_10_nm_film_percent": 74, "width_of_hyperbolic_range_eV": 0.26, "absorption_of_a_small_sphere_in_water_um2_per_um3": {"400 to 700 nm": 20, "700 to 1350 nm": 13}, "mean_interband_ε2_from_800_to_2500_nm": 15}, "structure": {"cell": {"a": 4.55, "c": 47.538}, "sites": [["Ba", "6c", 0, 0, 0.1246], ["Ba", "6c", 0, 0, 0.2798], ["Pt", "6c", 0, 0, 0.4225], ["I", "3a", 0, 0, 0]], "relaxed_in": "r²SCAN+rVV10", "starting_structure": "a calculated one from the Alexandria database"}, "ground_state": {"method": "r²SCAN+rVV10", "program": "dft", "energy_above_hull_meV_per_atom": 0, "magnetic_order": "none"}, "notes_on_the_results": {"notes": ["The free electrons' plasma energy is 2.37 eV (2.8 across c and 1.2 along c). The plasmon is given for light polarised across c, where the crystal conducts best. That polarisation's ε₁ first rises through zero at 0.79 eV, but with an ε₂ of 8.7 that is too damped to count as a plasmon. The lowest zero that is sharp, or has little loss, is the plasmon at 5.09 eV. By axis, the lowest plasmons are: 5.09 eV (a zero at 0.79 eV is too damped) across c and 5.03 eV (a zero at 0.18 eV is too damped) along c.", "Up to 8 eV, the mean ε₂ of the transitions between bands has 5 peaks, of which the lowest in energy and the most prominent are 17 at 1.2 eV, 8.3 at 3.9 eV, 4.6 at 5.4 eV and 5.3 at 7.4 eV. For light polarised across c, the ε₂ of the transitions between bands is already over 1 at 0.3 eV, the lowest energy that is looked at, so no onset is given. A clear window, in which it stays under 1 just above the plasmon, is looked for only where the plasmon lies under 5 eV.", "Between 0.5 and 5 eV, a small sphere of it in water absorbs with its most prominent peak at 4.84 eV, where its cross-section for each volume is 106 μm² per μm³ and ε is −2.4 + 2.7i for the polarisation that absorbs most. The sphere's plasmon needs ε₁ near −3.5 and a small ε₂.", "From 0.3 eV, the lowest energy that is looked at, to 0.56 eV the crystal is hyperbolic: ε₁ is negative for one polarisation and positive for another, and in both larger in size than ε₂. The loss matters least at 0.32 eV, where ε is −50 + 34i across c and 22 + 16i along c. Its upper end is set by the negative ε₁, and just beyond it ε is −12 + 12i across c."]}, "run_times": {"this_property": ["r²SCAN+rVV10 single point with independent-particle optics (7 atoms, 256 k-points, 152 bands, k·p interpolation between the k-points): 43 s on 4 vCPUs (AMD EPYC)."]}}